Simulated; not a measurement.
{"formula": "Sc2Rh3Ir3B4", "space_group": "P2/m", "property": "relaxed structure and formation energy", "method": {"name": "r²SCAN", "program": "dft", "known_error": "On alloys and other crystals with few anions or none in our tests, it missed measured formation enthalpies by 0.05 eV per atom and volumes by 1.5% on average. Its competing phases and elements may have used any of our builds. Put on one zero, their energies agreed within 0.13 meV per atom in nine of ten, but about one magnetic run in fifty ended in another state."}, "notes": ["A learned potential took the relaxation's first steps, and DFT finished it. No distortion of lower symmetry was looked for, except any that an order of spins or orbitals brings, so the crystal may be unstable against one.", "The values with spin–orbit coupling rest on a further run, with no atom moved and the spins started along c. All the others leave it out.", "The hull is built from a list of measured and predicted phases of these elements, in the same method. Most of those were relaxed by a learned potential and then loosely by DFT, which in a few left the potential's cell as it was.", "In our tests the cohesive energies of 22 transition metals missed by 0.4 eV per atom on average, and a compound carries its elements' errors in proportion.", "The states at the Fermi level are averaged over about 0.1 eV.", "A label such as Rh1 counts that element's sites, in the structure's order.", "The formation energy is relative to hcp Sc (ferromagnetic in r²SCAN, unlike the real metal; the moments lower that metal by about 40 meV per Sc atom), fcc Rh, fcc Ir and α-rhombohedral B.", "Our list of phases has no other structure of this formula, so none was compared.", "r²SCAN can give a metal moments that are too large, or that the real one lacks, and can choose the wrong order."], "caution": "Some of these results are doubtful; see the notes after them.", "structure": {"cell": {"a": 5.479, "b": 2.913, "c": 9.543, "beta": 90.17}, "sites": [["Sc", "2m", 0.2513, 0, 0.2519], ["Rh", "1b", 0, 0.5, 0], ["Rh", "1e", 0.5, 0.5, 0], ["Rh", "1f", 0, 0.5, 0.5], ["Ir", "1h", 0.5, 0.5, 0.5], ["Ir", "2n", 0.2473, 0.5, 0.7508], ["B", "2m", 0.2482, 0, 0.5839], ["B", "2m", 0.2498, 0, 0.918]], "relaxed_in": "r²SCAN", "before_relaxation": {"source": "a calculated one, made by putting other elements into a structure from the Materials Project or the Crystallography Open Database and relaxing it with the learned potential PET-OMat", "space_group": "P2/m", "cell": {"a": 5.465, "b": 2.965, "c": 9.548, "beta": 90.26}, "sites": [["Sc", "2m", 0.2537, 0, 0.2508], ["Rh", "1b", 0, 0.5, 0], ["Rh", "1e", 0.5, 0.5, 0], ["Rh", "1f", 0, 0.5, 0.5], ["Ir", "1h", 0.5, 0.5, 0.5], ["Ir", "2n", 0.2488, 0.5, 0.7509], ["B", "2m", 0.2472, 0, 0.5838], ["B", "2m", 0.249, 0, 0.9186]]}}, "values": {"formation_energy_eV_per_atom": -0.704, "energy_above_hull_meV_per_atom": 51, "cohesive_energy_eV_per_atom": 6.58, "band_gap_eV": 0.0, "states_at_fermi_level_per_eV_per_atom": 0.28, "unenhanced_sommerfeld_coefficient_mJ_per_K2_per_mol_of_atoms": 0.66, "density_g_per_cm3": 11.1, "volume_Å3_per_atom": 12.69, "magnetic_order": "antiferromagnetic", "kind_of_order_is_decided_in_this_method": false, "net_moment_μB_per_formula_unit": 0.0, "formation_energy_with_spin_orbit_eV_per_atom": -0.695, "band_gap_with_spin_orbit_eV": 0.0, "states_at_fermi_level_with_spin_orbit_per_eV_per_atom": 0.28, "dimensions_of_bonding": 3, "is_polar": false, "nearest_neighbours_Å": {"Rh–B": 2.15, "Ir–B": 2.16, "Sc–Sc": 2.91}, "neighbours": {"Sc": "2 Sc at 2.91 Å, 6 Ir (2 at 3.09, 2 at 3.10 and 2 at 3.11 Å), 6 Rh (2 at 3.11 and 4 at 3.13 Å) and 6 B at 3.15 to 3.19 Å", "Rh1 and Rh2": "4 B at 2.15 Å, 4 Rh at 2.74 to 2.91 Å, 2 Ir at 2.74 to 2.75 Å and 4 Sc at 3.13 Å", "Rh3": "4 B at 2.15 Å, 4 Ir (2 at 2.74 and 2 at 2.75 Å), 2 Rh at 2.91 Å and 4 Sc at 3.11 Å", "Ir1": "4 B at 2.16 Å, 2 Rh at 2.74 Å, 4 Ir (2 at 2.77 and 2 at 2.91 Å) and 4 Sc at 3.09 Å", "Ir2": "4 B at 2.16 Å, 3 Rh (1 at 2.74 and 2 at 2.75 Å), 3 Ir (1 at 2.77 and 2 at 2.91 Å) and 4 Sc (2 at 3.10 and 2 at 3.11 Å)", "B1": "2 Rh at 2.15 Å, 4 Ir at 2.16 Å and 3 Sc (1 at 3.15, 1 at 3.16 and 1 at 3.17 Å)", "B2": "4 Rh at 2.15 Å, 2 Ir at 2.16 Å and 3 Sc (2 at 3.18 and 1 at 3.19 Å)"}, "lowest_mixture_of_other_formulas": [{"formula": "Sc2Ir5B3", "space_group": "P4/mbm", "share_of_atoms": 0.449, "formation_energy_eV_per_atom": -0.839, "structure_is_from": "our own calculations"}, {"formula": "ScRh3B", "space_group": "Pm-3m", "share_of_atoms": 0.256, "formation_energy_eV_per_atom": -0.801, "structure_is_from": "the Materials Project"}, {"formula": "RhB", "space_group": "P6_3/mmc", "share_of_atoms": 0.192, "formation_energy_eV_per_atom": -0.435, "structure_is_from": "the Materials Project"}, {"formula": "ScIrB2", "space_group": "Pnma", "share_of_atoms": 0.103, "formation_energy_eV_per_atom": -0.879, "structure_is_from": "our own calculations"}], "energy_above_that_mixture_meV_per_atom": 51}, "notes_on_the_results": {"notes": ["The magnetic order is undecided, since the lowest states are too close to rank with confidence.", "Its electrons could fill whole bands, but these overlap the next by at least 1.30 eV."]}, "run_times": {"relaxation_and_ground_state": ["The learned potential PET-MAD, first guess at the structure, which DFT may not use (12 atoms): 12 s on 4 vCPUs (AMD EPYC).", "r²SCAN single point, 2 runs (12 atoms): 12 s (210 k-points, light settings) and 16 s (60 k-points, spin-polarised) on 4 vCPUs (AMD EPYC).", "r²SCAN single point, 27 runs (spin-polarised): from 9 s (12 atoms, 210 k-points, light settings) to 57 s (48 atoms, 60 k-points, light settings) on 16 vCPUs, summing to 10 min.", "r²SCAN relaxation, 6 runs (spin-polarised): from 23 s (12 atoms, 240 k-points, 6 steps) to 96 s (24 atoms, 288 k-points, 5 steps) on 16 vCPUs, summing to 6.0 min.", "r²SCAN single point with band energies (12 atoms, 576 k-points, bands at 404 k-points, spin-polarised): 69 s on 16 vCPUs (AMD EPYC).", "r²SCAN single point with density of states (12 atoms, 150 k-points, 1,200-point k-mesh for the density of states, spin-polarised): 35 s on 16 vCPUs (AMD EPYC).", "r²SCAN+SOC single point with density of states (12 atoms, 150 k-points, 1,200-point k-mesh for the density of states): 2.0 min on 16 vCPUs (AMD EPYC).", "Together these used 5.3 vCPU-hours."]}}